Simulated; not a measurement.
{"material": "amorphous Zr₆₂B₃₈", "nominal_atomic_percent": {"B": 38.0, "Zr": 62.0}, "how_its_cells_were_made": "The learned potential PET-MAD-S 1.6 cooled 6 melts of about 100 atoms (starting temperature 3700 to 4000 K) at 100 to 110 K/ps, with its pressure corrected to DFT's, to 45% of their starting temperature, and then to 300 K in a few ps. VASP, in r²SCAN at one k-point, without spin, then relaxed each glass's atoms and volume at 0 K. So fast a quench leaves more disorder than a real glass has, and the composition may really crystallise or unmix.", "cell": "Number 5 of 6. One cell's values scatter about the glass's.", "atoms_in_the_cell": {"B": 38, "Zr": 62}, "structure": {"method": "A learned potential's quench, relaxed in r²SCAN by VASP.", "cubic_cell_side_angstrom": 11.811, "positions_angstrom": {"B": [[4.45, 10.13, 8.12], [3.82, 8.02, 4.57], [6.42, 10.31, 8.42], [6.48, 0.1, 0.62], [5.6, 9.5, 7.06], [0.57, 7.05, 6.12], [8.18, 10.54, 5.04], [8.61, 0.44, 5.38], [3.05, 11.1, 8.31], [6.35, 1.85, 1.21], [11.25, 6.34, 1.25], [7.8, 1.96, 5.11], [5.95, 3.26, 8.61], [10.63, 4.15, 3.91], [7.33, 3.23, 0.46], [2.61, 2.67, 1.75], [11.59, 3.68, 11.16], [11.81, 0.89, 3.64], [3.65, 9.45, 3.56], [9.19, 4.43, 7.65], [3.35, 3.65, 5.25], [3.79, 8.45, 11.49], [1.56, 8.18, 7.04], [5.28, 2.29, 2.51], [0.2, 11.49, 11.3], [5.73, 4.39, 9.94], [1.08, 0.8, 5.08], [10.16, 5.56, 8.52], [6.98, 0.09, 8.73], [9.18, 6.21, 7.24], [4.6, 3.14, 9.76], [4.43, 11.0, 3.45], [7.64, 7.4, 4.38], [3.94, 1.8, 10.66], [10.37, 2.57, 11.22], [5.27, 7.6, 0.11], [2.7, 2.27, 0.06], [6.93, 8.18, 11.75]], "Zr": [[4.68, 11.04, 10.4], [3.47, 7.41, 2.12], [4.04, 4.55, 7.72], [0.7, 10.94, 7.19], [11.15, 3.16, 8.74], [4.47, 1.3, 8.15], [2.15, 3.49, 9.9], [2.4, 8.98, 9.27], [1.54, 4.62, 0.86], [8.0, 2.19, 7.61], [4.08, 7.69, 7.01], [8.72, 3.94, 10.18], [0.42, 6.02, 3.41], [7.13, 3.61, 2.79], [1.92, 0.49, 9.97], [1.33, 7.54, 0.08], [1.87, 11.24, 3.22], [5.6, 6.1, 5.01], [9.67, 1.91, 3.45], [9.34, 6.4, 2.97], [8.44, 9.44, 2.68], [6.93, 5.65, 11.6], [5.92, 9.2, 4.45], [3.45, 10.56, 5.87], [1.9, 2.41, 6.82], [6.47, 1.74, 10.53], [8.76, 1.33, 0.68], [2.52, 5.85, 5.28], [2.07, 10.14, 0.5], [10.81, 1.74, 6.05], [9.15, 10.77, 7.5], [6.9, 5.45, 8.04], [1.45, 8.68, 4.66], [4.72, 3.61, 0.4], [9.98, 8.05, 5.2], [7.79, 10.47, 10.72], [6.4, 11.65, 6.31], [3.84, 6.07, 10.58], [3.82, 1.42, 4.3], [4.1, 0.7, 1.23], [5.63, 8.32, 9.57], [1.07, 3.02, 3.79], [0.45, 1.72, 0.76], [7.54, 8.18, 6.8], [6.49, 6.89, 2.25], [11.05, 7.97, 7.83], [11.38, 8.65, 2.35], [10.06, 4.19, 1.26], [5.42, 9.74, 1.32], [3.93, 4.31, 3.05], [5.72, 3.09, 5.79], [8.43, 4.72, 5.32], [10.24, 0.64, 9.86], [11.38, 5.96, 10.49], [11.25, 4.99, 6.23], [1.56, 6.07, 8.25], [10.63, 10.92, 4.62], [11.11, 9.61, 10.4], [6.81, 0.36, 3.24], [8.62, 7.42, 9.58], [9.31, 7.69, 0.37], [10.84, 11.19, 1.54]]}}, "density": {"method": "The volume that VASP's r²SCAN gave after the learned potential's quench.", "known_error": "Against 31 measured amorphous metals it was 3% high on average, and its root-mean-square error in a change was 9%.", "g_per_cm3": 6.11}, "resistivity": {"method": "Calculated by the Kubo–Greenwood formula, in r²SCAN without spin, by our plane-wave PAW DFT code, at 500 eV on a shifted 3×3×3 mesh. The formula's delta function is broadened to a half-width of 0.1 eV at 1/e of its height. The conductivity is averaged over the axes. The structure is VASP's relaxed one, with no thermal motion, so the temperature enters only by the Fermi function. Spin–orbit coupling, localisation beyond the cell, and a real sample's impurities, voids and surfaces are left out.", "known_error": "It narrowly missed our bar on 93 measured amorphous metals with under 40% of Mn, Fe and Co. It was about 10% low on average, and the root-mean-square error of the logarithm was 26% (32% among films), against 53% for one constant. By a split made afterwards, the 71 that are based on transition metals give 21% against 28%, with 83% of clearly different pairs in the right order, where our bar is 85%. All ten that measure over 300 µΩ cm came out at 0.4 to 0.7 of that. Only one of the 93 held nitrogen, and none was a boride or phosphide of an early transition metal.", "cautions": ["Some of these results are doubtful; see the notes after them."], "at_300_k_microohm_cm": 206.0, "at_other_broadenings_microohm_cm": {"0.05 eV": 218.0, "0.2 eV": 199.0, "0.4 eV": 188.0}, "notes_on_the_results": {"cautions": ["In this cell, the program found no broadening at which the conductivity is level at 300 K.", "The ten checked alloys that were calculated at over 200 µΩ cm came out at 0.5 to 1.4 of their measured values, and mostly too low."]}}, "density_of_states": {"method": "Our sums over the same levels, in r²SCAN without spin, by our plane-wave PAW DFT code, each broadened by exp(−x²/s²) with s = 0.15 eV, and counting both spins.", "known_error": "It wasn't checked against measurements. A measured Sommerfeld coefficient is larger than the bare one, by the electrons' coupling to vibrations and spins.", "at_the_fermi_level_per_ev_and_atom": 0.65}, "run_times": ["r²SCAN ground state and Kubo–Greenwood sums in our DFT code (100 atoms): 165 s on 16 vCPUs (AMD EPYC)."]}